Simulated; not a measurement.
{"formula": "SrVSeO6", "space_group": "P-31c", "property": "altermagnetism and spin splitting", "method": {"name": "r²SCAN", "program": "dft", "known_error": "Its classing of a given order agreed with a second analysis for all 137 antiferromagnets in our tests, so it is as sure as the calculated order and structure."}, "notes": ["These values belong to the calculated collinear order, which may well not be the real one, and another order would have others.", "The remaining notes are on the crystal's structure and ground state.", "r²SCAN can choose the wrong magnetic order, or give one to a crystal that really has none."], "caution": "The crystal's structure or ground state is in some doubt; see the notes after the results.", "values": {"is_altermagnet": false, "largest_spin_moment_within_a_sphere_μB": 0.71}, "structure": {"cell": {"a": 4.994, "c": 10.672}, "sites": [["Sr", "2b", 0, 0, 0], ["V", "2c", "1/3", "2/3", 0.25], ["Se", "2d", "2/3", "1/3", 0.25], ["O", "12i", 0.0154, 0.3994, 0.6518]], "relaxed_in": "r²SCAN", "starting_structure": "a calculated one from the Alexandria database"}, "ground_state": {"method": "r²SCAN", "program": "dft", "energy_above_hull_meV_per_atom": 147, "magnetic_order": "antiferromagnetic"}, "notes_on_the_results": {"notes": ["In the calculated order, spins are opposed in 2/3 of the V–V pairs at 4.99 Å and in 1/3 at 6.07 Å. The real crystal's pattern can be another.", "It isn't an altermagnet, since a translation takes one spin's atoms to the other's, which makes the two spins' bands the same at every k-point. None of the orders that were searched is one.", "The remaining notes are on the crystal's structure and ground state.", "Without a U, the gap in r²SCAN of a compound with moments on an open d shell can be several times too narrow."]}}